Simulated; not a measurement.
{"formula": "ScSbS3", "space_group": "P2_1/m", "property": "Seebeck coefficient against doping and temperature", "of": {"carriers": "holes"}, "method": {"name": "Boltzmann equation at a constant relaxation time, on r²SCAN's bands with spin–orbit coupling and without rVV10", "program": "The DFT code and BoltzTraP2 26.3.1", "known_error": "In our tests on 18 doped crystals with gaps under 1 eV in r²SCAN, it missed 76 measured coefficients by 24 μV/K in the median, and nine in ten by under 100. Our checks add no k-points between the lines that a note describes, so a value can occasionally be off by several times what they show, above all where many bands cross near an edge, as in a supercell."}, "notes": ["Each mass is that of one parabolic band with as many holes and the same conductivity or Seebeck coefficient. Those are of the holes alone, and count the undoped crystal's own among them.", "The values without an axis are for grains of all orientations side by side. In so low a symmetry the axes are the conductivity's principal ones, which are found anew at each doping and temperature.", "While one sign of carrier conducts, the coefficient depends on how the relaxation time changes with energy, and not on its length. The second set of values has scattering in proportion to the density of states, which in doped crystals missed measurements by more, nearly always falling short, and sometimes had the wrong sign.", "The highest power factor is sought among the dopings of 10¹⁷ to 10²¹ per cm³ that give the coefficient the carriers' own sign, and leave the Fermi level within 0.5 eV of the gap.", "Doping only moves the Fermi level in the static crystal's bands, which is crude at 10²¹ per cm³. Phonon drag and polarons are left out, and whether the crystal can be so doped or so heated isn't calculated.", "The remaining notes are on the crystal's structure and ground state.", "Without spin–orbit coupling, a narrow gap in r²SCAN+rVV10 of a compound of Sb, Te, Hg or Tl can be too wide as well as too narrow."], "caution": "Some of these results are doubtful; see the notes after them.", "values": {"net_doping_per_cm3": [1e+18, 1e+19, 1e+20, 1e+21], "seebeck_coefficient_microvolt_per_K": {"300 K": [447, 252, 89, 20], "600 K": [534, 337, 154, 38], "900 K": [466, 388, 200, 56]}, "seebeck_coefficient_with_scattering_by_density_of_states_microvolt_per_K": {"300 K": [406, 213, 56, 14], "600 K": [484, 288, 106, 22], "900 K": [470, 334, 146, 27]}, "seebeck_coefficient_by_axis_microvolt_per_K": {"best conducting": {"300 K": [443, 249, 86, 17], "600 K": [530, 334, 152, 33], "900 K": [532, 385, 196, 47]}, "second": {"300 K": [438, 243, 107, 28], "600 K": [512, 369, 184, 53], "900 K": [321, 421, 234, 76]}, "third": {"300 K": [472, 276, 77, -15], "600 K": [566, 314, 125, -18], "900 K": [515, 351, 155, 0]}}, "conductivity_over_relaxation_time_1e18_per_ohm_m_s": {"300 K": [0.046, 0.45, 4.3, 26], "600 K": [0.042, 0.42, 4.0, 26], "900 K": [0.048, 0.38, 3.6, 25]}, "conductivity_over_relaxation_time_by_axis_1e18_per_ohm_m_s": {"best conducting": {"300 K": [0.079, 0.78, 7.1, 42], "600 K": [0.071, 0.71, 6.6, 41], "900 K": [0.075, 0.63, 5.9, 38]}, "second": {"300 K": [0.034, 0.33, 2.9, 33], "600 K": [0.028, 0.28, 3.0, 32], "900 K": [0.042, 0.3, 3.1, 31]}, "third": {"300 K": [0.024, 0.25, 2.8, 4.3], "600 K": [0.028, 0.28, 2.4, 4.6], "900 K": [0.026, 0.22, 1.9, 4.8]}}, "undoped_seebeck_coefficient_microvolt_per_K": {"600 K": 127, "900 K": 96}, "undoped_seebeck_coefficient_with_scattering_by_density_of_states_microvolt_per_K": {"600 K": 425, "900 K": 289}, "undoped_seebeck_coefficient_by_axis_microvolt_per_K": {"best conducting": {"600 K": -430, "900 K": -264}, "second": {"600 K": 539, "900 K": 395}, "third": {"600 K": 645, "900 K": 467}}, "undoped_conductivity_over_relaxation_time_1e18_per_ohm_m_s": {"600 K": 0.00085, "900 K": 0.026}, "undoped_conductivity_over_relaxation_time_by_axis_1e18_per_ohm_m_s": {"best conducting": {"600 K": 0.0011, "900 K": 0.037}, "second": {"600 K": 0.001, "900 K": 0.031}, "third": {"600 K": 0.00038, "900 K": 0.01}}, "undoped_carriers_of_each_sign_per_cm3": {"600 K": 1.2e+16, "900 K": 4e+17}, "fermi_level_below_the_valence_band_top_eV": {"300 K": [-0.07, -0.01, 0.1, 0.42], "600 K": [-0.2, -0.07, 0.08, 0.42], "900 K": [-0.34, -0.16, 0.04, 0.41]}, "conductivity_mass_in_electron_masses": {"300 K": [0.62, 0.62, 0.66, 1.1], "600 K": [0.67, 0.67, 0.71, 1.1], "900 K": [0.73, 0.74, 0.77, 1.1]}, "seebeck_mass_in_electron_masses": {"300 K": [0.7, 0.69, 0.68, 0.65], "600 K": [0.69, 0.68, 0.68, 0.64], "900 K": [0.69, 0.69, 0.69, 0.63]}, "highest_power_factor_over_relaxation_time_1e10_W_per_m_K2_s": {"300 K": 3.8, "600 K": 9.5, "900 K": 15}, "doping_at_that_power_factor_per_cm3": {"300 K": 4e+19, "600 K": 1e+20, "900 K": 2e+20}, "seebeck_coefficient_at_that_power_factor_microvolt_per_K": {"300 K": 143, "600 K": 149, "900 K": 155}, "gap_of_these_bands_eV": 0.89}, "structure": {"cell": {"a": 6.814, "b": 3.745, "c": 9.112, "beta": 90.61}, "sites": [["Sc", "2e", 0.068, 0.25, 0.1784], ["Sb", "2e", 0.4193, 0.25, 0.8013], ["S", "2e", 0.0942, 0.25, 0.6704], ["S", "2e", 0.4033, 0.25, 0.3361], ["S", "2e", 0.7871, 0.25, 0.9872]], "relaxed_in": "r²SCAN+rVV10", "starting_structure": "a calculated one from the Alexandria database"}, "ground_state": {"method": "r²SCAN+rVV10", "program": "dft", "energy_above_hull_meV_per_atom": 48, "magnetic_order": "none"}, "notes_on_the_results": {"notes": ["The undoped crystal's own electrons and holes change the coefficient by 10 μV/K or more up to 10¹⁸ per cm³ at 900 K, and the second set's often at heavier doping and lower temperature too. Those values hang on the gap, and on giving electrons and holes the same relaxation time. r²SCAN usually makes a gap too narrow. HSE06 gives these bands a gap of 1.31 eV.", "The bands have a gap of 0.89 eV, against a gap of 0.91 eV without spin–orbit coupling.", "Within 0.3 eV of their top, the valence bands have maxima at the zone-boundary point k = (0.5, 0, 0) (one valley). Here k is in the reciprocal axes of the conventional cell. Valleys with a barrier of under 15 meV between them count as one. Where two bands cross, the interpolation can make the crossing look like a valley.", "The sums count the calculated bands' states within 1.2 eV of the band edges, with BoltzTraP2's limit on the Fermi function's argument (fd._FD_XMAX) set to 60. For the second set, our script finds the mean squared velocity at each energy in bins of 0.005 meV, on up to eight randomly shifted k-meshes.", "BoltzTraP2 interpolated the bands from 710 k-points that symmetry leaves distinct, and misses further points near the edges by about 1 meV. The crystal's lattice planes lie up to 9.1 Å apart, so each k-point near a band edge was put on a line of 12 across the zone, at right angles to those planes. As a check, the sums were repeated with lines of half as many, and with a Fourier series that is smoother from one line to the next, each time with other random shifts. That changes the given tables of Seebeck coefficients and conductivities by 1% or less, with a coefficient's size taken as at least 86 μV/K and at most 500.", "The undoped values hang on the gap, and the coefficient above all on the assumption that electrons and holes have the same relaxation time. At 600 K they hold only for a perfect crystal, since a real one's defects can outnumber so few carriers. At 300 K so few carriers cross the gap that they aren't given."]}, "run_times": {"this_property": ["r²SCAN single point, 2 runs (10 atoms): 8 s (36 k-points) and 8 s (168 k-points) on 4 vCPUs (Intel Xeon).", "r²SCAN single point with band energies (10 atoms, 108 k-points, bands at 158 k-points): 21 s on 4 vCPUs (Intel Xeon 6975P-C).", "r²SCAN single point with band energies (10 atoms, 108 k-points, bands at 10 k-points): 4 s on 16 vCPUs (AMD EPYC).", "r²SCAN+SOC single point with band energies, 5 runs (10 atoms, 96 k-points): from 21 s (bands at 52 k-points) to 2.7 min (bands at 184 k-points) on 16 vCPUs, summing to 6.0 min.", "BoltzTraP2, band interpolation and Boltzmann transport, 3 runs (10 atoms, 8 bands): from 15 s (545 irreducible k-points) to 16 s (710 irreducible k-points) on 4 vCPUs (AMD EPYC), summing to 46 s.", "BoltzTraP2, band interpolation and search for valleys (10 atoms, 8 bands, 349 irreducible k-points): 3 s on 4 vCPUs (Intel Xeon).", "Together these used 1.7 vCPU-hours."]}}